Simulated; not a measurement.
{"formula": "Ca3YMg4", "space_group": "P4/mmm", "property": "plasma frequency and Fermi velocity", "method": {"name": "r²SCAN", "program": "The DFT code and BoltzTraP2 26.3.1", "known_error": "In our tests on 28 metals, its plasma frequencies missed the measured ones by 13% in the median and were mostly too high, most of all in the magnets Fe and FeSn, at 1.7 and 2.6 times the measured."}, "notes": ["BoltzTraP2 interpolated the bands from 1377 irreducible k-points. The sums over the Fermi surface are at 300 K, without spin–orbit coupling. The plasma frequency is Drude's, unscreened. All electrons are taken to have one mean free path λ, which isn't calculated. Correlations that make electrons heavier are left out.", "These are the figures of the magnetic order that is given, and can change much with that order."], "caution": "The crystal's structure or ground state is in some doubt; see the notes after the results.", "structure": {"cell": {"a": 3.917, "c": 15.825}, "sites": [["Ca", "1a", 0, 0, 0], ["Ca", "2g", 0, 0, 0.2561], ["Y", "1b", 0, 0, 0.5], ["Mg", "2h", 0.5, 0.5, 0.1267], ["Mg", "2h", 0.5, 0.5, 0.3846]], "relaxed_in": "r²SCAN", "starting_structure": "a calculated one from the Alexandria database"}, "values": {"plasma_frequency_eV": 4.3, "rms_fermi_velocity_1e5_m_per_s": 5.43, "resistivity_times_mean_free_path_1e-16_ohm_m2": 15.2, "lowest_plasma_frequency_eV": 3.89, "highest_plasma_frequency_eV": 4.48, "resistivity_times_mean_free_path_along_best_axis_1e-16_ohm_m2": 14.4, "resistivity_times_mean_free_path_along_worst_axis_1e-16_ohm_m2": 17.1, "spin_polarisation_of_current_percent": -6}, "ground_state": {"method": "r²SCAN", "program": "dft", "energy_above_hull_meV_per_atom": 16, "magnetic_order": "ferromagnetic", "kind_of_order_is_decided_in_this_method": false}, "notes_on_the_results": {"notes": ["The plasma frequency is 4.48 eV in the ab plane and 3.89 along c, with a root mean square of 4.30.", "The resistivity times λ is 14.4 × 10⁻¹⁶ Ω m² in the ab plane and 17.1 along c, with a harmonic mean of 15.2.", "The mean plasma frequency is 2.95 eV for the majority spin and 3.13 eV for the minority spin, which add in squares. In these sums the two spins have 0.35 and 0.38 states per eV and atom, with root-mean-square velocities of 5.39 and 5.47 × 10⁵ m/s. With one relaxation time, the current's spin polarisation is 6%, in favour of the minority spin.", "The remaining notes are on the crystal's structure and ground state.", "The magnetic order is undecided, since the lowest states are too close to rank with confidence. DFT often gives a metal weak moments that the real one lacks, so this one's may not be real."]}, "run_times": {"this_property": ["r²SCAN single point with band energies, 10 runs (8 atoms, 392 k-points, spin-polarised): from 15 s (bands at 44 k-points) to 45 s (bands at 320 k-points) on 16 vCPUs (AMD EPYC), summing to 5.3 min.", "BoltzTraP2, band interpolation and Boltzmann transport, 5 runs (8 atoms, 16 bands): from 8 s (44 irreducible k-points) to 20 s (1,377 irreducible k-points) on 4 vCPUs (Intel Xeon), summing to 64 s.", "Together these used 89 vCPU-minutes."]}}